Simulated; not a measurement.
{"formula": "BaHgPdF6", "space_group": "C2", "property": "refractive index and optical absorption", "method": {"name": "r²SCAN by independent particles, moved to HSE06's gap, without excitons, local fields, phonons or spin–orbit coupling", "program": "dft", "known_error": "In our tests on 54 crystals with direct gaps over 1.2 eV, it missed the refractive index measured below the gap by 3% on average, while Abbe numbers were about a quarter too high, and absorption near the edge was often only half the measured."}, "notes": ["If p, d or f levels of Hg form a band edge, spin–orbit coupling mixes them, which can brighten a weak or forbidden transition, though not one that parity forbids, and can shrink the spread between polarisations.", "If this gap lies between the filled and the empty d levels of Pd, excitations within that shell can absorb light far below it.", "The onsets share the error of HSE06's gap. We have no test on such crystals, and in our tests on nine compounds of Pd, Pt or Ir without moments, none an oxide, fluoride or chloride, HSE06 missed the measured gap by 0.3 eV on average, either way.", "Coordinates of k are in the reciprocal axes of the conventional cell.", "The remaining notes are on the crystal's structure and ground state.", "In our tests on compounds of Rh, Ir, Pd, Pt or Au with oxygen or a halogen, the gap in r²SCAN was typically 30 to 50% narrower than HSE06's, which may itself be too wide."], "values": {"refractive_index_at_long_wavelengths": 1.73, "electronic_permittivity": 3.0, "refractive_index_at_589_nm": 1.77, "refractive_index_at_589_nm_by_polarisation": {"along a": 1.7, "perpendicular to the ab plane": 1.78, "along b": 1.83}, "birefringence_at_long_wavelengths": 0.096, "birefringence_at_589_nm": 0.123, "abbe_number": 25, "onset_of_direct_absorption_at_1_per_μm_eV": 3.87, "onset_above_band_gap_eV": 0.35, "onset_of_direct_absorption_at_10_per_μm_eV": 4.61, "direct_absorption_at_589_nm_per_μm": 0, "efficiency_of_an_ideal_solar_cell_0.5_μm_thick_by_direct_absorption_percent": 0.2}, "structure": {"cell": {"a": 8.087, "b": 5.692, "c": 7.687, "beta": 120.31}, "sites": [["Ba", "2a", 0, 0, 0], ["Hg", "2b", 0, 0.2996, 0.5], ["Pd", "2b", 0, 0.8005, 0.5], ["F", "4c", 0.126, 0.2969, 0.8115], ["F", "4c", 0.1521, 0.8063, 0.368], ["F", "4c", 0.2263, 0.8004, 0.7675]], "relaxed_in": "r²SCAN", "starting_structure": "a calculated one from the Alexandria database"}, "ground_state": {"method": "r²SCAN", "program": "dft", "energy_above_hull_meV_per_atom": 29, "magnetic_order": "none"}, "notes_on_the_results": {"notes": ["Every transition is moved up by 1.40 eV, which makes the least direct gap 3.76 eV, as in HSE06. The band gap in HSE06 is 3.52 eV, and without phonons nothing is absorbed between the two.", "The transition across r²SCAN's least direct gap, at the zone-boundary point k = (0, 0, 0.5), is forbidden or nearly so: its Kane energy 2|p|²/m is under 0.01 eV. No transition at that point up to 3.0 eV higher has a mean Kane energy of 1 eV.", "Some polarisation reaches 1 per μm at 3.82 eV, and at 4.10 eV all of them do, a spread of 0.28 eV. The first polarisation lies along b and the last at 5° from a, 90° apart.", "Up to 11 eV, the mean ε₂, smoothed by 0.1 eV, has peaks of 1.9 at 5.3 eV, 5.8 at 7.2 eV and 2.5 at 8.3 eV.", "Spin–orbit coupling, which is left out, narrows the band gap by 0.06 eV, but hardly changes the least direct one.", "The remaining notes are on the crystal's structure and ground state.", "The crystal's relaxation began in space group P1 with 9 atoms in the primitive cell, and ended within 0.03 Å of the higher symmetry of space group C2."]}, "run_times": {"this_property": ["HSE06 single point with band energies (9 atoms, 75 k-points, bands at 9 k-points): 40 s on 16 vCPUs (Intel Xeon).", "r²SCAN single point with independent-particle optics (9 atoms, 128 k-points, 87 bands, k·p interpolation between the k-points): 67 s on 4 vCPUs (AMD EPYC).", "r²SCAN single point with independent-particle optics (9 atoms, 128 k-points, 1 k-point for the optics, 25 empty bands): 26 s on 4 vCPUs (AMD EPYC).", "Together these used 17 vCPU-minutes."]}}